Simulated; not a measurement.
{"formula": "Zr2VAu", "space_group": "P4/mmm", "property": "orbital make-up of the electronic states", "method": {"name": "r²SCAN, with Löwdin's projections of the states", "program": "our DFT code", "known_error": "In our tests on 61 crystals, our DFT code and VASP agreed within 0.05 eV on a centre and 1 point on a share nine times in ten, but another choice of orbitals often changes a share by 10 to 60% of itself, and typically moves a centre by 0.1 eV, or by 0.3 for an early metal's d and 0.7 for a metal's p."}, "notes": ["Our DFT code projects the states on free atoms' orbitals, made orthogonal by Löwdin's method, and our own script averages over energy, so counts and shares are approximate.", "A shell's centre is the mean energy of the middle 80% of its filled states, over all its element's atoms, and its marks are the means around their 10% and 90% points. Its count includes its share of the bonds, so a formally empty shell has one too.", "Energies are from the Fermi level, and states are counted down to −12 eV, or −17 for Zr 4d and V 3d. A shell may have gaps between its marks, so its centre is a mean and needn't be a level. Weight in a distant band can pull a mark far out, and the centre too.", "Densities of states are of both spins, and are converged to about 5%, except beside narrow peaks and in dips. Those at the Fermi level are averaged over about 0.1 eV, so beside a steep edge they take in its tail.", "The rest of the states lies in shells that aren't named, such as most elements' outer s, or in no orbital, as between the atoms. Most metals' empty p shells aren't projected on, so their neighbours' counts and shares take in part of that weight.", "These states are calculated without spin–orbit coupling, which would split Au 5d.", "The remaining notes are on the crystal's structure and ground state.", "r²SCAN can give a metal moments that are too large, or that the real one lacks, and can choose the wrong order."], "structure": {"cell": {"a": 3.419, "c": 6.631}, "sites": [["Zr", "2g", 0, 0, 0.2414], ["V", "1c", 0.5, 0.5, 0], ["Au", "1d", 0.5, 0.5, 0.5]], "relaxed_in": "r²SCAN", "starting_structure": "a calculated one from the Alexandria database"}, "values": {"filled_shells": {"Zr 4d": {"electrons_per_atom": 3.2, "centre_eV": -1.93, "lower_mark_eV": -5.2, "upper_mark_eV": -0.4}, "V 3d": {"electrons_per_atom": 3.8, "centre_eV": -1.57, "lower_mark_eV": -2.5, "upper_mark_eV": -0.7}, "Au 5d": {"electrons_per_atom": 9.5, "centre_eV": -5.41, "lower_mark_eV": -6.0, "upper_mark_eV": -4.1}}, "states_at_the_fermi_level_per_eV_per_atom": 0.77, "mean_states_per_eV_per_atom_in_ranges_from_the_fermi_level": {"−1.5 to 0 eV": 0.89, "−0.3 to 0 eV": 0.75, "0 to 0.3 eV": 0.96, "0 to 1.5 eV": 0.92}, "shares_at_the_fermi_level_percent": {"Zr 4d": 53, "V 3d": 19, "Au 5d": 4, "the rest": 24}, "states_at_the_fermi_level_per_eV_per_atom_of_its_element": {"Zr 4d": 0.82, "V 3d": 0.58, "Au 5d": 0.12}}, "ground_state": {"method": "r²SCAN", "program": "our DFT code", "energy_above_hull_meV_per_atom": 41, "magnetic_order": "antiferromagnetic"}, "notes_on_the_results": {"notes": ["Within 1.5 eV of the Fermi level the density of states, per eV and atom and averaged over about 0.1 eV, is highest (1.55) at −1.40 eV. It stays above half of that from −2.33 to −1.07 eV, which reaches beyond those 1.5 eV. Within 1.5 eV of the Fermi level it is lowest (0.62) at +1.05 eV."]}, "run_times": {"this_property": ["Our DFT code, r²SCAN single point with density of states (8 atoms, 300 k-points, 1,805-point k-mesh for the density of states, spin-polarised): 27 s on 16 vCPUs (Intel Xeon)."]}}